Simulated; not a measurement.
{"formula": "Zn3WN4", "space_group": "Pmn2_1", "property": "point defect", "of": {"defect": "interstitial N"}, "method": {"name": "DD-RSH-CAM supercell at one k-point, with the atoms held where r²SCAN left them after a search in PBEsol, and corrected for its size", "program": "VASP 6.6.1, with our DFT code for the band gap and the permittivities, and pydefect 0.10.1 for the correction", "known_error": "This sort of defect wasn't checked systematically, but donors' levels deeper than 0.1 eV were 0.4 eV from measured ones on average, and anion vacancies' 0.2 eV."}, "notes": ["Charges from +3 to −3 were calculated, in a supercell of 64 atoms whose images lie 10.1 Å apart. There, at one mean-value k-point, away from Γ, VASP relaxed 24 defect structures with PBEsol, and then, with r²SCAN, the best at each charge that the defect held. A relaxation stops, often at its first step in the second functional, once it is predicted to gain under 4 meV more in the first or 8 meV in the second, and that gain is counted. One that runs out of steps may have up to 50 meV left. The size correction (after Kumagai and Oba) uses a static permittivity of 11.4 to 13.6 by axis.", "Each charge's spin was chosen at a k-point that splits degenerate levels, and in PBEsol unless another came close there, so a higher one may be the true one. Only its likeliest places were calculated, so a lower one may have been missed. Only the nearest neighbours are listed, so longer bonds may be left out.", "The remaining notes are on the crystal's structure and ground state.", "The gap in r²SCAN is typically 20 to 30% too narrow, by our tests."], "caution": "Some of these results are doubtful; see the notes after them.", "structure": {"cell": {"a": 6.514, "b": 5.634, "c": 5.309}, "sites": [["Zn", "2a", 0, 0.1676, 0], ["Zn", "4b", 0.2487, 0.3324, 0.4993], ["W", "2a", 0, 0.83, 0.5], ["N", "2a", 0, 0.1433, 0.6163], ["N", "2a", 0, 0.8292, 0.1498], ["N", "4b", 0.2366, 0.6735, 0.6159]], "relaxed_in": "r²SCAN", "starting_structure": "a calculated one from the Materials Project"}, "values": {"host_band_gap_eV": 4.21, "stable_charges": [3, 2, 1, 0, -1, -3], "further_charges_may_be_stable": true, "transition_levels": [{"charges": "+3/+2", "above_valence_band_eV": 0.5, "below_conduction_band_eV": 3.71}, {"charges": "+2/+1", "above_valence_band_eV": 0.66, "below_conduction_band_eV": 3.55}, {"charges": "+1/0", "above_valence_band_eV": 1.65, "below_conduction_band_eV": 2.56}, {"charges": "0/-1", "above_valence_band_eV": 3.01, "below_conduction_band_eV": 1.2}, {"charges": "-1/-3", "above_valence_band_eV": 4.19, "below_conduction_band_eV": 0.02}]}, "ground_state": {"method": "r²SCAN", "program": "our DFT code", "energy_above_hull_meV_per_atom": 0, "magnetic_order": "none"}, "notes_on_the_results": {"notes": ["VASP then ran DD-RSH-CAM on eight of the defect's structures and on the perfect cell, with the atoms held. Those are the states that were stable in r²SCAN or might become so, and the hybrid hasn't tested any other charge. The valence-band top is the perfect cell's highest level, moved by r²SCAN's step from its k-point to the true top, and the gap of 4.2 eV is DD-RSH-CAM's by our DFT code. These values leave out spin–orbit coupling, which hardly changes the ground state's gap. DD-RSH-CAM's share of exact exchange falls from 100% at short range to 16% at long range, which is the inverse of the crystal's electronic permittivity, and is half way between at 0.3 Å. Where a band edge is made of d levels whose shell isn't full, DD-RSH-CAM's gap can be far too wide: by 1 to 3 eV in the monoxides from MnO to NiO (Liu et al., 2020, J. Phys.: Condens. Matter 32, 015502). In our tests it is 0.7 eV too wide in TiO₂, whose shell is empty, and in LiCoO₂, whose cobalt has no moment, it is 6.5 eV where HSE06 gives 4.2.", "As the Fermi level rises through the gap, the defect's charge goes from +3 to +2, then +1, then 0, then −1, then −3. (+3/+2) lies 0.50 eV above the valence-band top and 3.71 eV below the conduction-band bottom. (+2/+1) lies 0.66 eV above the valence-band top and 3.55 eV below the conduction-band bottom. (+1/0) lies 1.65 eV above the valence-band top and 2.56 eV below the conduction-band bottom. (0/−1) lies 3.01 eV above the valence-band top and 1.20 eV below the conduction-band bottom. (−1/−3) lies 4.19 eV above the valence-band top and 0.02 eV below the conduction-band bottom. It takes more than one electron at once (negative U), and there the charge −2 lies 0.95 eV higher.", "Counting from the valence-band top, the study from r²SCAN's energies, in HSE06's gap of 3.8 eV, has (+3/+2) at 0.23 eV; (+2/+1) at 0.57 eV; (+1/0) at 1.42 eV; (0/−1) at 2.53 eV; (−1/−3) at 3.75 eV. That puts (+3/+2) 3.61 eV, (+2/+1) 3.27 eV, (+1/0) 2.42 eV, (0/−1) 1.31 eV and (−1/−3) 0.10 eV below HSE06's conduction-band bottom.", "At a charge of −3, it has 1 W at 1.89 Å and 3 Zn at 2.00 to 2.04 Å. At a charge of −1, it has 1 N at 1.44 Å. At a charge of 0, with one unpaired electron and 71% of the atoms' spin on two N, it has 1 N at 1.37 Å. At a charge of +1, it has 1 N at 1.26 Å, and one N atom has moved 0.8 Å away from it. At a charge of +2, with one unpaired electron and 67% of the atoms' spin on three N, it has 1 N at 1.21 Å.", "At a charge of +3, DD-RSH-CAM leaves a force of 3.9 eV/Å, net of any in the perfect cell, on an atom, so that state might gain up to some tenths of an eV by relaxing.", "That near the conduction-band bottom, and at so high a charge, (−1/−3) may not lie in the gap at all, given the error of the correction for the cell's size. The search stops at a charge of +3, though the defect has more electrons to lose. So a level may be missing where the Fermi level is low.", "The charge +2 is stable by only 0.08 eV, which is within this method's error, so it may not be stable at all."]}, "run_times": {"this_property": ["Our DFT code, r²SCAN DFPT permittivity and Born charges with their ground state (16 atoms, 48 k-points, further k-points of its own for the field's response): 59 s on 4 vCPUs (Intel Xeon Platinum 8259CL).", "Our DFT code, RPA@r²SCAN dielectric matrix at one q-point with its ground state (16 atoms, 2 k-points, 813 empty bands, 150 eV screening cutoff): 18 s on 16 vCPUs (AMD EPYC).", "Our DFT code, DD-RSH-CAM single point (16 atoms, 54 k-points): 41 s on 16 vCPUs (AMD EPYC).", "Our DFT code, DD-RSH-CAM's screened stand-in single point with band energies (16 atoms, 54 k-points, bands at 6 k-points): 2.0 min on 16 vCPUs (AMD EPYC).", "Our DFT code, r²SCAN single point (16 atoms, 48 k-points): 11 s on 4 vCPUs (AMD EPYC).", "Our DFT code, HSE06 single point with band energies (16 atoms, 54 k-points, bands at 6 k-points): 1.8 min on 16 vCPUs (AMD EPYC).", "Our DFT code, r²SCAN single point with band energies (16 atoms, 108 k-points, bands at 4 k-points): 21 s on 4 vCPUs (AMD EPYC).", "Our DFT code, r²SCAN DFPT Γ-point phonons, permittivity and Born charges with their ground state (16 atoms, 48 k-points, further k-points of its own for the field's response): 45 s on 16 vCPUs (AMD EPYC).", "pydefect, finite-size charge corrections, 42 runs: 1 to 3 s each on 4 vCPUs, summing to 97 s.", "Its runs, timed or not, include those on the perfect crystal, and the semilocal search for the defect's structures."]}}